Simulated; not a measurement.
{"formula": "AgGaSe2", "space_group": "I-42d", "property": "the electronic and static permittivities, Born charges and optical vibrations at Γ", "method": {"name": "the dielectric response, starting from the crystal as relaxed in r²SCAN0", "program": "our DFT code", "as_run": ["Our DFT code calculated the response to a field and the vibrations at Γ by perturbation theory in r²SCAN0, for the relaxed crystal. The force constants come from a coarser k-mesh than usual, and are corrected by the change that r²SCAN shows between the two."], "in_general": "Perturbation theory gives the electronic permittivity and, except in most magnets, the Born charges. Where it can't take the ground state's functional, another stands in. Harmonic vibrations give the ions' part. Against measurements, r²SCAN's electronic permittivity was typically 5% off (HSE06's 2%), at worst 31% high or 66% low, and the top frequency 3%. Across 120 crystals, r²SCAN's static permittivity was typically 4% off below 20, and 21% above. Our DFT code gives the electrons' response and force constants. A repeat uses VASP. Our own scripts take slopes where runs give only forces or Berry phases, impose symmetry and sum rules, find the modes, and apply Gonze and Lee's formulas."}, "notes": ["Our DFT code calculated the response to a field and the vibrations at Γ by perturbation theory in r²SCAN0, for the relaxed crystal. The force constants come from a coarser k-mesh than usual, and are corrected by the change that r²SCAN shows between the two."], "caution": "Some of these results are doubtful; see the notes after them.", "values": {"electronic_permittivity": null, "static_permittivity": null, "refractive_index": null, "birefringence": null, "lowest_optical_vibration_at_Γ_in_cm⁻¹": null, "highest_vibration_at_Γ_without_the_longitudinal_shift_in_cm⁻¹": null, "highest_vibration_at_Γ_with_the_longitudinal_shift_in_cm⁻¹": null}, "structure": {"cell": {"a": 6.01, "c": 10.925}, "sites": [["Ag", "4a", 0, 0, 0], ["Ga", "4b", 0, 0, 0.5], ["Se", "8d", 0.2856, 0.25, 0.125]], "relaxed_in": "r²SCAN0", "starting_structure": "a measured one from the Crystallography Open Database"}, "notes_on_the_results": {"notes": ["This tool's values are printed only as calculated, and are too unsure to count as results. The response to a field didn't converge with the k-points of our usual mesh, nor with those of a finer one.", "Electronic permittivity ε∞, with the ions held: 6.34 in the plane of a and b and 6.16 along c, with a mean of 6.28. Well below the gap and above the vibrations, the mean gives a refractive index of 2.506, and the birefringence is 0.035, with the lower index for a field along c.", "Born charges in e, as means over directions: Ag +1.18 (principal values +0.97, +1.29 and +1.29), Ga +2.74, Se −1.96 (principal values −2.74, −1.76 and −1.38).", "Static permittivity, with the ions free and the cell held: 8.90 in the plane of a and b and 8.95 along c, with a mean of 8.92. Of the 2.64 that the ions add to the mean, 0.97 comes from the vibration at 248 cm⁻¹ (kinetic energy 64% Ga and 36% Se), 0.48 from that at 149 cm⁻¹ (73% Se, 16% Ag and 11% Ga) and 0.44 from that at 249 cm⁻¹ (60% Se and 40% Ga). The lowest vibration that adds 0.1 or more is at 84 cm⁻¹ (41% Ag, 33% Ga and 27% Se), and adds 0.12. The polar vibrations' mean frequency, weighted by what each adds and taken over inverse squares, is 171 cm⁻¹. That leaves out those under 84 cm⁻¹, which together add only 0.02.", "Optical vibrations at Γ, without the longitudinal shift, in cm⁻¹: 30* (×2), 56, 58*, 84* (×2), 133* (×2), 149*, 153, 154* (×2), 159, 179, 217, 242, 248* (×2), 249*, 251* (×2). Those marked * are infrared-active. The lowest one's kinetic energy is 67% Ag and 29% Se, and the highest one's 55% Se and 45% Ga. With the field that a long polar wave brings, the highest frequency in any direction is 279 cm⁻¹, and that vibration's kinetic energy is 57% Ga and 43% Se."], "on_the_method": {"caveats": ["This tool's values are printed only as calculated, and are too unsure to count as results."]}}, "run_times": {"this_calculation": ["Our DFT code, r²SCAN0 DFPT Γ-point phonons with their ground state (8 atoms, 32 k-points): 9.7 min on 16 vCPUs (Intel Xeon).", "Our DFT code, r²SCAN DFPT Γ-point phonons with their ground state (8 atoms, 32 k-points): 4.8 min on 4 vCPUs (AMD EPYC).", "Our DFT code, r²SCAN DFPT Γ-point phonons with their ground state (8 atoms, 5×5×5 k-mesh): 3.8 min on 16 vCPUs (Intel Xeon).", "Our DFT code, r²SCAN0 single point (8 atoms, 36 k-points): 41 s on 16 vCPUs (Intel Xeon).", "Our DFT code, r²SCAN0 DFPT permittivity and Born charges with their ground state (8 atoms, 36 k-points): 5.0 min on 16 vCPUs (AMD EPYC).", "Our DFT code, r²SCAN0 DFPT permittivity and Born charges with their ground state (8 atoms, 6×6×6 k-mesh): 8.6 h on 32 vCPUs (Intel Xeon).", "Our DFT code, r²SCAN DFPT permittivity and Born charges with their ground state (8 atoms, 36 k-points): 84 s on 4 vCPUs (AMD EPYC).", "Our DFT code, r²SCAN DFPT permittivity and Born charges with their ground state, 2 runs (8 atoms): 3.1 min (6×6×6 k-mesh) and 3.6 min (5×5×5 k-mesh, 10×10×10 k-mesh for the field's response in a reduced basis) on 16 vCPUs.", "Together these used 284 vCPU-hours."]}}